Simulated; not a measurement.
{"formula": "Zr3N4", "space_group": "I-43d", "property": "an insulator's gap by self-consistent GW, with excitons in the screening", "method": {"name": "QSGW with the vertex, starting from the crystal as relaxed in r²SCAN", "program": "VASP 6.6.1; our DFT code", "as_run": ["QSGW with the vertex, by VASP on top of our DFT code's G₀W₀, on the structure that r²SCAN relaxed in our DFT code, without spin–orbit coupling or phonons. Starting from HSE06, the levels and orbitals are iterated in both G and the screening, first plainly and then with the attraction between electrons and holes in the screening."], "by_quantity": ["band gap, least direct gap: QSGW with the vertex"], "in_general": "Quasiparticle self-consistent GW, with a vertex that adds the attraction between electrons and holes to its screening, and so removes most of plain QSGW's excess. A like method missed measured gaps by 0.3 eV on average over 101 crystals (Großmann and colleagues, 2025). Spin–orbit coupling and phonons, which both narrow gaps, are left out. Our DFT code calculates the first step and VASP the further cycles. Our own scripts extrapolate the first step in plane waves and k-points, add the cycles' change, corrected for their coarse mesh, and interpolate onto denser bands."}, "notes": ["QSGW with the vertex, by VASP on top of our DFT code's G₀W₀, on the structure that r²SCAN relaxed in our DFT code, without spin–orbit coupling or phonons. Starting from HSE06, the levels and orbitals are iterated in both G and the screening, first plainly and then with the attraction between electrons and holes in the screening.", "The attraction between electrons and holes makes the electrons screen more strongly, and that is what narrows the gap."], "structure": {"cell": {"a": 6.776}, "sites": [["Zr", "12a", 0.375, 0, 0.25], ["N", "16c", 0.0647, 0.0647, 0.0647]], "relaxed_in": "r²SCAN", "starting_structure": "a measured one from the Crystallography Open Database"}, "values": {"band_gap_by_QSGW_with_the_vertex_in_eV": 1.85, "least_direct_gap_by_QSGW_with_the_vertex_in_eV": 1.85}, "notes_on_the_results": {"notes": ["Band gap by QSGW with the vertex: 1.85 eV, direct, at Γ.", "Between the two edge states HSE06 gives a gap of 1.56 eV, one step of GW from it gives 1.69, QSGW gives 1.96 and QSGW with the vertex gives 1.85."], "on_the_method": {"caveats": ["The vertex's step is from 8 k-points, with 32 filled bands and 39 empty ones. The numerical error is about ±0.12 eV, its largest part from the first step's extrapolations."], "uncertainty_of_the_calculation": {"band gap": "0.12 eV"}}}, "run_times": {"this_calculation": ["Our DFT code, G₀W₀@HSE06 quasiparticle energies with their ground state (14 atoms, 4×4×4 k-mesh, 409 bands, 100 eV screening cutoff): 2.2 min on 4 vCPUs (AMD EPYC).", "Our DFT code, G₀W₀@HSE06 quasiparticle energies with their ground state (14 atoms, 5×5×5 k-mesh, 409 bands, 100 eV screening cutoff): 63 s on 16 vCPUs (Intel Xeon).", "Our DFT code, G₀W₀@r²SCAN quasiparticle energies with their ground state, 4 runs (14 atoms, 2×2×2 k-mesh): from 10 s (436 bands, 105 eV screening cutoff) to 79 s (1,537 bands, 260 eV screening cutoff) on 4 vCPUs (AMD EPYC), summing to 2.0 min.", "Our DFT code, r²SCAN single point with band energies (14 atoms, 4×4×4 k-mesh, bands at 13 k-points): 6 s on 4 vCPUs (AMD EPYC)."]}}